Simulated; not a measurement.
{"material": "amorphous SiO₂/largely crystalline HfO₂ with an oxide layer of 50% Mg and 50% Sr, at 10.9×10¹⁴ cations/cm²", "family": "thinner and thicker dipole layers between amorphous silica and largely crystalline hafnia", "design": {"dopant": "Mg", "codopant": "Sr", "share": 50, "cations": 12}, "added_cations_1e14_per_cm2": {"Mg": 5.44, "Sr": 5.44}, "method": "Learned potentials made this structure. NEP89 quenched the two films, and PET-MAD relaxed them, and then, with every mass set to 25 u, melted the middle of the stack at 5000 K, held it at 3200 K for 4.5 ps, cooled it to 1400 K in 9 ps and then to 100 K, and relaxed it. r²SCAN at 500 eV (PAW, Γ point, dipole correction) then relaxed it for up to 12 steps, towards 0.12 eV/Å. Atoms tagged 0 stayed where the potentials put them, and those tagged 2 moved as one body. The undoped stacks' and crystalline oxides' values were calculated beforehand in the DFT code, with the same PAW files. A threshold shift is the vacuum step of a blank, which is the same stack with a layer of HfO₂, less this stack's. The blank's layer has as many cations as this one. What HSE06 adds to the blank is taken from a blank with eight. No cell was tested for whether bonds still join the silica to the hafnia.", "check_against_measurements": "At this dose the method failed its check. With La, Al and Y, mean shifts from the blank were 0.37 V off, where predicting no shift gives 0.29, though the three came out in the measured order. From the stack with no layer, which wasn't the check's zero, they were 0.20 V off. The measured values were interpolated or scaled from other doses, and the other elements and quantities are unchecked at this one. Measured with Mg alone, in other stacks: −0.2 V (Ritzenthaler et al., ICICDT 2015) and −0.5 V (Sato et al., VLSI Symposium 2008), both at unknown doses. Measured with Sr alone, in other stacks: the most negative of five caps of unknown dose (Kirsch et al., Applied Physics Letters, 2008), whose shifts were 0.25 to 0.6 V in size (Sivasubramani et al., VLSI Symposium 2007).", "limits": "There is no silicon channel, gate metal or fixed charge, and the layer was put at the interface by hand. The potentials have no explicit long-range electrostatics. PET-MAD's energies favour large dipoles more than r²SCAN's do, so it probably exaggerates differences between layers. The slab's free faces can set its gap. The melt's height is fixed by an assumed volume for each oxide, which the added thickness mostly repeats.", "note": "This is one small glass. Its step scatters from glass to glass by 0.6 to 1.2 V, depending on the layer, so only the mean of many is a prediction. A state's shares are as the DFT code divides it among the atoms, and another division would give other shares.", "zero_of_the_shifts": "The blank only adds HfO₂ to HfO₂, which should shift nothing, yet its vacuum step lies 0.41 ± 0.05 V from that of the stack with no layer, for an unknown cause. So the zero of these shifts is unsure by about that much, and those from the blank were mostly more negative than the measured ones.", "threshold_shift_of_all_cells_V": {"mean": -1.234, "standard_error": 0.091, "cells": 128, "mean_from_the_stack_with_no_layer": -0.824}, "r2SCAN": {"vacuum_step_hafnia_less_silica_eV": -1.362, "slab_gap_eV": 3.865, "highest_filled_state_shares": {"O": 0.94, "Si": 0.05, "Hf": 0.0, "Mg": 0.0, "Sr": 0.01}, "lowest_empty_state_shares": {"O": 0.44, "Si": 0.0, "Hf": 0.55, "Mg": 0.0, "Sr": 0.01}, "threshold_shift_V": -0.725, "largest_force_left_eV_per_angstrom": 0.092, "dopants": {"Mg": {"effective_coordination_number": 4.17, "oxygen_bond_angstrom": 2.035, "share_of_its_oxygens_on_Si": 0.8, "share_of_its_oxygens_on_Hf": 0.35}, "Sr": {"effective_coordination_number": 5.93, "oxygen_bond_angstrom": 2.594, "share_of_its_oxygens_on_Si": 0.81, "share_of_its_oxygens_on_Hf": 0.31}}, "Si_O_Si_bridges": 36, "oxygens_on_one_Si": 24, "O_O_bonds": 0}, "structure_from_the_learned_potentials": {"cell_angstrom": [10.5, 10.5, 29.0], "elements": "O O Si O Si O O O O O Si Si O O O O O O O Si O O Si O O O O O Si O O O O Si O Si O Si O O Si O O O Si O O O Si O Si Si Si Si Si O O O O O O O O O Si Si Si Si O Si O Si O O O Hf O O O O O O O Hf Hf O O O O O Hf Hf O O O O O O Hf Hf O O Hf O Hf O O Hf Hf O Hf Hf O O Hf O Hf O O Hf O O O O O O Hf O Hf O O Hf O O O Hf O Hf Hf O O Hf Hf O O O O O O Mg O Sr Mg Sr O Sr Sr O O Sr Sr Mg O Mg Mg O O Mg", "tags": "111011001000011111000100110010101011101010011011010000000011000001111111212212121112222111212211112111111221122112221222212122221122111211222112111111111111111111111111", "positions_angstrom": [[9.207, 1.862, 10.568], [10.227, 4.659, 9.364], [2.116, 0.56, 9.338], [2.556, 7.418, 8.511], [0.189, 1.837, 11.326], [3.08, 4.825, 12.143], [2.048, 0.667, 7.684], [3.734, 3.728, 5.75], [1.366, 9.606, 9.673], [0.396, 8.59, 7.466], [4.088, 7.032, 8.16], [5.14, 9.681, 6.631], [4.251, 5.845, 7.073], [0.226, 3.078, 12.333], [6.925, 1.041, 13.718], [2.794, 2.355, 13.422], [0.099, 7.405, 9.697], [7.798, 4.148, 12.347], [7.866, 5.01, 7.361], [4.957, 4.532, 6.434], [5.914, 10.472, 7.833], [8.258, 10.485, 9.118], [1.022, 4.642, 8.324], [4.654, 8.32, 7.37], [7.527, 8.893, 13.445], [6.64, 1.627, 10.514], [7.579, 8.41, 7.662], [7.849, 2.363, 8.1], [2.49, 0.912, 16.404], [9.134, 9.117, 5.589], [2.8, 10.019, 15.508], [1.551, 3.405, 7.412], [7.096, 4.345, 9.74], [1.189, 8.236, 8.814], [5.192, 9.889, 12.569], [7.528, 5.161, 11.115], [9.884, 7.952, 13.658], [7.139, 3.821, 8.18], [0.862, 6.021, 11.659], [9.204, 5.132, 5.218], [10.385, 5.935, 10.357], [6.347, 9.361, 5.556], [3.873, 10.435, 5.958], [2.204, 4.992, 9.316], [8.531, 8.028, 14.498], [7.524, 7.031, 5.475], [5.15, 3.515, 12.772], [1.231, 1.747, 10.035], [2.306, 0.413, 6.1], [3.544, 0.538, 10.064], [7.704, 5.474, 5.812], [7.001, 9.549, 8.656], [0.225, 5.644, 5.606], [2.143, 3.384, 5.87], [7.676, 8.526, 6.036], [5.615, 3.677, 7.651], [6.231, 4.824, 5.406], [2.024, 1.841, 5.367], [4.881, 6.557, 9.437], [3.199, 7.552, 11.511], [0.423, 7.21, 5.15], [0.58, 5.734, 7.199], [1.295, 9.807, 5.434], [1.266, 4.502, 5.041], [0.193, 8.676, 5.874], [2.407, 6.339, 12.157], [3.629, 3.702, 13.284], [7.985, 1.537, 9.577], [6.3, 9.053, 10.031], [3.615, 6.325, 14.611], [3.422, 6.92, 16.106], [6.337, 10.033, 13.745], [9.101, 6.89, 22.124], [0.4, 0.708, 20.334], [7.352, 9.643, 23.898], [5.604, 8.354, 23.518], [4.83, 9.501, 17.771], [2.106, 4.37, 21.934], [0.894, 8.269, 17.079], [3.855, 1.96, 23.957], [9.139, 1.704, 17.432], [5.73, 1.703, 18.887], [0.139, 3.785, 15.229], [9.108, 3.111, 23.522], [0.353, 0.526, 22.424], [5.609, 4.362, 21.938], [0.357, 1.96, 23.951], [6.966, 8.827, 18.92], [0.383, 5.557, 20.325], [7.557, 0.305, 20.348], [9.102, 8.355, 23.517], [8.998, 4.818, 19.682], [3.849, 9.644, 23.892], [7.353, 7.202, 23.945], [2.649, 8.201, 19.01], [3.723, 1.916, 16.317], [6.137, 4.253, 17.86], [6.203, 6.831, 16.869], [7.353, 5.771, 22.418], [5.609, 10.384, 19.548], [9.386, 9.998, 18.572], [2.187, 0.12, 17.866], [6.552, 8.676, 16.94], [10.367, 3.197, 19.453], [0.786, 7.131, 18.775], [3.85, 7.204, 23.944], [3.853, 4.4, 23.89], [1.839, 4.06, 19.67], [8.807, 8.764, 19.921], [0.349, 9.646, 23.889], [3.852, 5.773, 22.418], [7.377, 5.262, 16.557], [9.194, 6.98, 18.976], [7.357, 1.958, 23.959], [3.854, 0.526, 22.43], [0.355, 4.401, 23.886], [2.956, 8.654, 17.024], [5.607, 9.613, 21.94], [2.104, 6.893, 22.12], [5.608, 3.108, 23.525], [2.106, 1.64, 22.136], [7.197, 5.439, 20.306], [5.603, 6.887, 22.128], [3.767, 0.214, 20.332], [2.101, 9.616, 21.934], [9.106, 4.365, 21.935], [2.106, 3.112, 23.52], [5.606, 1.637, 22.143], [1.934, 9.943, 19.82], [0.402, 8.524, 20.178], [9.104, 1.641, 22.138], [7.355, 0.523, 22.431], [3.884, 4.022, 19.755], [9.081, 4.64, 17.566], [7.878, 3.014, 19.838], [2.102, 8.356, 23.514], [1.962, 5.559, 18.386], [5.92, 3.649, 19.73], [0.352, 5.775, 22.412], [7.358, 4.399, 23.893], [9.097, 9.616, 21.938], [9.15, 1.462, 19.439], [0.021, 3.089, 17.039], [0.354, 7.205, 23.94], [0.97, 1.331, 15.87], [5.901, 9.769, 15.304], [8.498, 8.861, 15.948], [8.031, 6.486, 14.817], [6.727, 4.1, 15.183], [6.268, 5.232, 13.536], [1.816, 3.023, 17.927], [9.403, 9.132, 11.589], [0.935, 2.4, 14.061], [6.128, 1.869, 16.153], [6.357, 6.101, 11.64], [4.284, 4.256, 10.043], [9.886, 5.235, 13.536], [4.97, 6.678, 13.895], [2.243, 6.699, 13.76], [3.726, 4.343, 17.114], [2.722, 10.042, 12.915], [5.306, 0.154, 10.694], [8.89, 6.08, 11.002], [10.121, 9.84, 16.781], [5.194, 7.57, 11.084], [0.407, 0.476, 12.222], [3.545, 4.632, 14.68], [6.803, 2.457, 12.426]]}, "structure_after_r2SCAN": {"cell_angstrom": [10.5, 10.5, 29.0], "elements": "O O Si O Si O O O O O Si Si O O O O O O O Si O O Si O O O O O Si O O O O Si O Si O Si O O Si O O O Si O O O Si O Si Si Si Si Si O O O O O O O O O Si Si Si Si O Si O Si O O O Hf O O O O O O O Hf Hf O O O O O Hf Hf O O O O O O Hf Hf O O Hf O Hf O O Hf Hf O Hf Hf O O Hf O Hf O O Hf O O O O O O Hf O Hf O O Hf O O O Hf O Hf Hf O O Hf Hf O O O O O O Mg O Sr Mg Sr O Sr Sr O O Sr Sr Mg O Mg Mg O O Mg", "tags": "111011001000011111000100110010101011101010011011010000000011000001111111212212121112222111212211112111111221122112221222212122221122111211222112111111111111111111111111", "positions_angstrom": [[9.138, 1.913, 10.518], [10.172, 4.634, 9.288], [2.096, 0.549, 9.32], [2.556, 7.418, 8.511], [0.093, 1.761, 11.266], [2.887, 4.534, 11.961], [2.048, 0.667, 7.684], [3.734, 3.728, 5.75], [1.399, 9.581, 9.692], [0.396, 8.59, 7.466], [4.088, 7.032, 8.16], [5.14, 9.681, 6.631], [4.251, 5.845, 7.073], [0.181, 2.971, 12.301], [6.64, 0.677, 13.399], [2.696, 1.989, 13.165], [0.076, 7.402, 9.688], [7.738, 4.067, 12.262], [7.866, 5.01, 7.361], [4.957, 4.532, 6.434], [5.914, 10.472, 7.833], [8.28, 10.477, 9.077], [1.022, 4.642, 8.324], [4.654, 8.32, 7.37], [7.2, 8.506, 13.246], [6.595, 1.554, 10.444], [7.579, 8.41, 7.662], [7.849, 2.363, 8.1], [2.057, 0.35, 16.148], [9.134, 9.117, 5.589], [2.377, 9.488, 15.221], [1.551, 3.405, 7.412], [7.016, 4.316, 9.717], [1.189, 8.236, 8.814], [4.935, 9.449, 12.33], [7.432, 5.124, 11.083], [9.587, 7.684, 13.542], [7.139, 3.821, 8.18], [0.654, 5.833, 11.585], [9.204, 5.132, 5.218], [10.227, 5.92, 10.267], [6.347, 9.361, 5.556], [3.873, 10.435, 5.958], [2.192, 4.998, 9.314], [8.188, 7.635, 14.298], [7.524, 7.031, 5.475], [5.0, 3.27, 12.442], [1.163, 1.691, 10.01], [2.306, 0.413, 6.1], [3.524, 0.544, 10.023], [7.704, 5.474, 5.812], [7.001, 9.549, 8.656], [0.225, 5.644, 5.606], [2.143, 3.384, 5.87], [7.676, 8.526, 6.036], [5.615, 3.677, 7.651], [6.231, 4.824, 5.406], [2.024, 1.841, 5.367], [4.866, 6.595, 9.455], [2.992, 7.318, 11.49], [0.423, 7.21, 5.15], [0.58, 5.734, 7.199], [1.295, 9.807, 5.434], [1.266, 4.502, 5.041], [0.193, 8.676, 5.874], [2.215, 6.043, 12.028], [3.489, 3.362, 13.004], [7.948, 1.514, 9.536], [6.368, 9.041, 10.045], [3.398, 5.89, 14.478], [3.079, 6.335, 16.002], [6.048, 9.677, 13.519], [8.57, 6.293, 21.792], [-0.122, 0.106, 20.015], [6.821, 9.045, 23.566], [5.073, 7.756, 23.186], [4.314, 8.95, 17.459], [1.575, 3.773, 21.602], [0.386, 7.729, 16.715], [3.324, 1.363, 23.624], [8.758, 1.186, 17.113], [5.161, 1.196, 18.601], [0.168, 3.426, 15.164], [8.577, 2.514, 23.19], [-0.178, -0.071, 22.092], [5.078, 3.764, 21.605], [-0.174, 1.363, 23.619], [6.452, 8.308, 18.598], [-0.128, 5.019, 20.009], [7.033, -0.236, 20.016], [8.571, 7.757, 23.184], [8.498, 4.254, 19.373], [3.318, 9.047, 23.56], [6.822, 6.605, 23.612], [2.092, 7.567, 18.674], [3.264, 1.381, 16.047], [5.633, 3.71, 17.481], [5.835, 6.341, 16.563], [6.822, 5.174, 22.086], [5.076, 9.854, 19.218], [8.872, 9.46, 18.251], [1.684, -0.475, 17.568], [6.092, 8.194, 16.634], [9.875, 2.637, 19.169], [0.213, 6.551, 18.354], [3.32, 6.607, 23.612], [3.322, 3.802, 23.558], [1.333, 3.519, 19.403], [8.294, 8.212, 19.583], [-0.182, 9.048, 23.556], [3.321, 5.176, 22.086], [6.972, 4.749, 16.309], [8.64, 6.418, 18.612], [6.826, 1.361, 23.627], [3.323, -0.071, 22.098], [-0.176, 3.804, 23.553], [2.471, 8.103, 16.728], [5.076, 9.015, 21.607], [1.573, 6.295, 21.788], [5.077, 2.511, 23.192], [1.575, 1.043, 21.804], [6.673, 4.874, 19.961], [5.072, 6.289, 21.796], [3.236, -0.395, 20.008], [1.57, 9.019, 21.602], [8.575, 3.768, 21.602], [1.575, 2.515, 23.188], [5.076, 1.04, 21.811], [1.399, 9.322, 19.505], [-0.144, 7.925, 19.814], [8.573, 1.043, 21.806], [6.824, -0.074, 22.099], [3.38, 3.687, 19.449], [8.64, 4.072, 17.277], [7.355, 2.466, 19.458], [1.571, 7.759, 23.181], [1.187, 4.846, 17.906], [5.409, 3.158, 19.381], [-0.178, 5.178, 22.08], [6.827, 3.801, 23.56], [8.566, 9.018, 21.606], [8.649, 0.912, 19.116], [-0.302, 2.579, 16.843], [-0.177, 6.608, 23.608], [0.559, 0.822, 15.609], [5.556, 9.481, 15.062], [8.049, 8.43, 15.743], [7.72, 6.074, 14.568], [6.512, 3.621, 14.848], [6.138, 5.064, 13.416], [1.429, 2.288, 17.829], [9.088, 8.989, 11.501], [0.823, 2.029, 13.897], [5.692, 1.451, 15.885], [6.216, 5.993, 11.622], [4.314, 4.234, 9.972], [9.87, 4.993, 13.549], [4.734, 6.407, 13.833], [2.014, 6.251, 13.658], [3.134, 3.765, 16.815], [2.476, 9.736, 12.62], [5.258, 0.097, 10.653], [8.718, 6.118, 10.848], [9.695, 9.434, 16.475], [5.051, 7.532, 11.19], [0.196, 0.37, 12.142], [3.451, 4.21, 14.449], [6.738, 2.34, 12.377]]}, "run_times": ["melt and quench of 2 cells with the learned potential PET-MAD, 64 runs (168 atoms): 3,238 to 5,884 s each on 4 vCPUs (AMD EPYC, Intel Xeon).", "r²SCAN relaxation, 128 runs (168 atoms): 125 to 979 s each on 16 vCPUs (AMD EPYC, Intel Xeon).", "HSE06 single point, 4 runs (168 atoms): 448 to 914 s each on 16 vCPUs (AMD EPYC, Intel Xeon)."]}